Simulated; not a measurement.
{"formula": "Ba5Y8Mn4O21", "space_group": "I4/m", "property": "core-level shift in X-ray photoemission", "of": {"line": "Ba 3d", "reference": "barium, in space group 229"}, "method": {"name": "r²SCAN without a U or spin–orbit coupling, with a core electron taken out of one atom in a supercell of 76 atoms, and the valence electrons relaxed (ΔSCF). Our own script subtracts the reference crystal's result", "program": "VASP 6.6.1, with our DFT code and pydefect 0.10.1 for a charged supercell's images", "known_error": "Our only tests on magnets were ten lines of Fe, Co, Ni, NiO, Co₃Sn₂S₂, CuBi₂O₄ and VN (to which r²SCAN gives moments), of which divalent Cu's lay 1.5 eV below the measured one, and the others from 0.7 below to 0.4 above, while in ionic oxides without moments most lines were about 1 eV too high."}, "notes": ["The hole leaves the supercell charged. The screening part includes a correction of +0.43 eV for its periodic images, with the electrons' permittivity of 4.6 to 4.7 that our DFT code gives in PBEsol+U.", "Counted from the valence band's top, as the known error's measurements of such crystals are too, a shift tells as much of that top as of the atom's charge. Counted from the Fermi level, as most spectra are, the line would lie higher by up to that top's real distance from the conduction band. The top is r²SCAN's, whose error differs between kinds of state, so a small shift between two crystals with unlike tops may be the functional's.", "The sites of Ba are numbered as the structure lists them, and a value without a site is the mean over its atoms.", "A positive shift is a higher binding energy than the reference's. The initial-state part is from the level's depth in the ground state, and the screening part is positive where the hole is screened less well than in the reference. Satellites, vibrations and surfaces are left out.", "The level's depth is from the crystal's own cell, and the screening part from two runs of the supercell with the same settings, with the hole and without. There the hole's atom is a species of its own, and the others may have softer PAW files.", "The reference was calculated at its measured structure.", "The remaining notes are on the crystal's structure and ground state.", "In our tests on oxides of divalent Mn or Ni, the gap in r²SCAN with a U was mostly too narrow, by up to 1.8 eV.", "r²SCAN+U can choose the wrong magnetic order, or give one to a crystal that really has none."], "caution": "The crystal's structure or ground state is in some doubt; see the notes after the results.", "structure": {"cell": {"a": 13.876, "c": 5.751}, "sites": [["Ba", "2a", 0, 0, 0], ["Ba", "8h", 0.139, 0.4657, 0], ["Y", "8h", 0.1696, 0.7519, 0], ["Y", "8h", 0.3582, 0.5889, 0], ["Mn", "8h", 0.0402, 0.2492, 0], ["O", "2b", 0, 0, 0.5], ["O", "8h", 0.038, 0.6269, 0], ["O", "16i", 0.0485, 0.8222, 0.2511], ["O", "16i", 0.1489, 0.2574, 0.2507]], "relaxed_in": "r²SCAN+U (U = 1.7 eV on Mn)", "starting_structure": "a calculated one from the Materials Project"}, "values": {"binding_energy_from_the_valence_band_top_eV": 780.35, "binding_energy_shift_eV": -0.15, "initial_state_part_eV": -1.8, "screening_part_eV": 1.65, "binding_energy_from_the_valence_band_top_by_site_eV": {"Ba1": 780.16, "Ba2": 780.4}, "binding_energy_shift_by_site_eV": {"Ba1": -0.34, "Ba2": -0.1}, "initial_state_part_by_site_eV": {"Ba1": -1.95, "Ba2": -1.77}, "screening_part_by_site_eV": {"Ba1": 1.61, "Ba2": 1.66}, "counted_from": "the valence band's top", "reference_counted_from": "the Fermi level"}, "ground_state": {"method": "r²SCAN+U", "program": "our DFT code", "energy_above_hull_meV_per_atom": 0, "magnetic_order": "antiferromagnetic"}, "notes_on_the_results": {"notes": ["The spins were started in the crystal's antiferromagnetic order, but without its U. The reference, barium, is calculated with no moments allowed, so any shift includes what the moments themselves do.", "The remaining notes are on the crystal's structure and ground state.", "In rougher runs, whose k-points may differ, another magnetic order lies only 2.0 meV per Mn above the one that is given, and has a gap in r²SCAN+U that is about 0.3 eV narrower."]}, "run_times": {"this_property": ["Our DFT code, PBEsol+U DFPT permittivity and Born charges with their ground state (76 atoms, 18 k-points, further k-points of its own for the field's response, spin-polarised): 13 min on 16 vCPUs (AMD EPYC).", "pydefect, image-charge correction: 3 s on 4 vCPUs (AMD EPYC).", "Its runs, timed or not, include those on its reference."]}}